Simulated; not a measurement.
{"formula": "KLiSe", "space_group": "P4/nmm", "property": "refractive index and optical absorption", "method": {"name": "r²SCAN by independent particles, moved to HSE06's gap, without excitons, local fields, phonons or spin–orbit coupling", "program": "dft", "known_error": "In our tests on 54 crystals with direct gaps over 1.2 eV, it missed the refractive index measured below the gap by 3% on average, while Abbe numbers were about a quarter too high, and absorption near the edge was often only half the measured."}, "notes": ["The onsets share the error of HSE06's gap. In our tests on 150 semiconductors to which it gave 1 to 4 eV, HSE06 missed the measured gap by 0.3 eV on average, and was up to about 1 eV too narrow in ionic ones.", "The remaining notes are on the crystal's structure and ground state.", "The gap in r²SCAN is typically 20 to 30% too narrow, by our tests."], "caution": "Some of these results are doubtful; see the notes after them.", "structure": {"origin_choice": 2, "cell": {"a": 4.498, "c": 7.227}, "sites": [["K", "2c", 0.25, 0.25, 0.3387], ["Li", "2a", 0.75, 0.25, 0], ["Se", "2c", 0.25, 0.25, 0.8076]], "relaxed_in": "r²SCAN", "starting_structure": "a measured one from the Crystallography Open Database"}, "values": {"refractive_index_at_long_wavelengths": 1.97, "electronic_permittivity": 3.88, "refractive_index_at_589_nm": 2.05, "refractive_index_at_589_nm_by_polarisation": {"across c": 2.04, "along c": 2.06}, "birefringence_at_long_wavelengths": 0.013, "birefringence_at_589_nm": 0.017, "abbe_number": 16, "onset_of_direct_absorption_at_1_per_μm_eV": 3.59, "onset_above_band_gap_eV": 0.05, "onset_of_direct_absorption_at_10_per_μm_eV": 4.35, "direct_absorption_at_589_nm_per_μm": 0, "efficiency_of_an_ideal_solar_cell_0.5_μm_thick_by_direct_absorption_percent": 0.9}, "ground_state": {"method": "r²SCAN", "program": "dft", "energy_above_hull_meV_per_atom": 0, "magnetic_order": "none"}, "notes_on_the_results": {"notes": ["Every transition is moved up by 0.32 eV, which makes the least direct gap 3.55 eV, as in HSE06. That is also its band gap, to within 0.02 eV.", "The transition across r²SCAN's least direct gap, at Γ, is allowed: its Kane energy 2|p|²/m is 4.82 eV, as a mean over polarisations (7.2 across c and 0.00 along c). That is summed over the 2 transitions within about 0.03 eV of the lowest.", "Some polarisation reaches 1 per μm at 3.57 eV, and at 3.80 eV all of them do, a spread of 0.23 eV. By axis, it is first reached at 3.57 eV across c and 3.80 eV along c.", "Up to 11 eV, the mean ε₂, smoothed, has peaks of 7.4 at 5.6 eV and 9.1 at 6.7 eV.", "Spin–orbit coupling, which is left out, narrows the least direct gap by 0.13 eV, and may move the onsets by as much.", "The remaining notes are on the crystal's structure and ground state.", "Learned potentials relaxed some other structures of this formula and put them higher, and DFT didn't calculate them, so one may still be lower."]}, "run_times": {"this_property": ["HSE06 single point with band energies (6 atoms, 75 k-points, bands at 2 k-points): 10 s on 16 vCPUs (AMD EPYC).", "r²SCAN single point with independent-particle optics, 2 runs (6 atoms, 128 k-points): 6 s (1 k-point for the optics, 13 empty bands) and 35 s (28 empty bands) on 4 vCPUs (AMD EPYC).", "Together these used 5.4 vCPU-minutes."]}}